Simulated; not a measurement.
{"formula": "BaNi2N4", "space_group": "Cmmm", "property": "band gap", "method": {"name": "HSE06, without phonons or spin–orbit coupling", "program": "dft", "known_error": "In our tests HSE06 closed several narrow gaps, of up to 0.3 eV, and an optical one of 0.75 eV. A zero can also be false where the real crystal has a lower symmetry."}, "notes": ["The calculation keeps the crystal's symmetry, so it could miss a gap that needs orbitals or charges to order, or atoms to pair."], "values": {"band_gap_eV": 0.0}, "structure": {"cell": {"a": 4.853, "b": 9.332, "c": 4.602}, "sites": [["Ba", "2a", 0, 0, 0], ["Ni", "4j", 0, 0.3077, 0.5], ["N", "8n", 0, 0.332, 0.1289]], "relaxed_in": "r²SCAN", "starting_structure": "a calculated one from the Alexandria database"}, "ground_state": {"method": "r²SCAN", "program": "dft", "energy_above_hull_meV_per_atom": 25, "band_gap_eV": 0.0, "magnetic_order": "none"}, "run_times": {"this_property": ["HSE06 single point with band energies (7 atoms, 162 k-points, bands at 8 k-points): 16 s on 16 vCPUs (AMD EPYC).", "HSE06 single point (7 atoms, 162 k-points): 11 s on 16 vCPUs (AMD EPYC).", "Together these used 7.2 vCPU-minutes."]}}